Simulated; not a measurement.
{"material": "amorphous Ca₀.₇Y₀.₃O₀.₈₄N₀.₂₁ on GaN", "family": "amorphous insulators on GaN and silicon carbide", "design": {"channel": "GaN", "host": "Ca", "guest": "Y", "share": 0.3, "nitrogen": 0.2}, "what": "one periodic stack of amorphous Ca₀.₇Y₀.₃O₀.₈₄N₀.₂₁ and GaN(0001), with two interfaces", "formula": "Ca39Ga120Y17H18N133O54", "method": "Quenched from the melt with the learned potential PET-MAD, and partly relaxed in r²SCAN with the channel's inner planes held. The barriers use this stack's line-up, HSE06 edges for the channel, and dielectric-dependent PBE0 edges for the vibrating glass. The channel is two mirrored halves, whose backs are capped with hydrogen and face each other across a gap.", "check_against_measurements": {"summary": "Barriers for holes were compared with 18 photoemission values from three groups, mostly of simple oxides on GaN. A change of insulator within one group's values was 0.63 eV off, against 1.03 eV for predicting no change, but among the metal oxides alone it was hardly better than predicting no change. Barriers for electrons failed the same check (1.6 eV off, no better than no change), and oxynitrides, the interface's own dipole and the other properties are unchecked.", "properties": {"barrier for holes": {"bar": "missed, with an error in a change of 0.63 eV, where 0.5 was allowed and predicting no change gives 1.03", "least_change_taken_as_resolved": "0.65 eV"}}, "failed": {"barrier for electrons": "an error in a change of 1.63 eV, against a bar of 0.50 and 1.60 for predicting no change"}}, "known_limit": "Against 12 measured cases on GaN and SiC, ten of this method's conduction edges were within about 0.8 eV, as often high as low. MgO's was about 3 eV too low, and that of an oxide of Al and Ti 1.5 eV too high. So a change in the barrier for electrons between insulators was no better than predicting none.", "caveats": ["By our own rule, a cell is partly crystallised if its cations' strongest Bragg peak is over half a perfect crystal's. Glassy ones have 0.15 to 0.4 of it, and some lie between.", "The hybrid's gaps of these glasses can miss those of real films by about 2 eV either way. Silica's is 9.9 eV against a measured 8.9 (Afanas'ev and Stesmans, 2000), and MgO's barriers on GaN are 2.3 eV for holes and 0.1 for electrons, against a measured 1.2 and 2.8 (Supardan and colleagues, 2019)."], "quench_ps": 13.8, "partly_crystallised": false, "strongest_bragg_peak_of_the_cations": 0.366, "barriers_ev": {"electrons": 0.676, "holes": -0.874}, "r2scan_gap_at_one_k_point_ev": 0.5, "largest_force_left_ev_angstrom": 0.153, "structure_from_learned_potential": {"lattice_angstrom": [[9.567, 5.524, 0.0], [-9.567, 5.524, 0.0], [0.0, 0.0, 50.554]], "sites_fractional": [["Ga", 0.998, 0.5104, 0.5571], ["Ga", 0.1691, 0.8395, 0.5464], ["Ga", 0.9991, 0.9988, 0.5563], ["Ga", 0.1845, 0.3403, 0.554], ["Ga", 0.3294, 0.668, 0.5557], ["Ga", 0.3287, 0.188, 0.5545], ["Ga", 0.4838, 0.4841, 0.5537], ["Ga", 0.6519, 0.8246, 0.5567], ["Ga", 0.5059, 0.0113, 0.5565], ["Ga", 0.6687, 0.3365, 0.5553], ["Ga", 0.8279, 0.6707, 0.555], ["Ga", 0.8461, 0.1683, 0.5587], ["N", 0.1662, 0.6702, 0.5418], ["N", 0.335, 0.0138, 0.5444], ["N", 0.1566, 0.1638, 0.5405], ["N", 0.3349, 0.5106, 0.5404], ["N", 0.4927, 0.8382, 0.5429], ["N", 0.5039, 0.3319, 0.5404], ["N", 0.6542, 0.6591, 0.5429], ["N", 0.828, 0.993, 0.5444], ["N", 0.678, 0.1721, 0.5438], ["N", 0.8321, 0.5047, 0.5424], ["N", 0.9993, 0.8351, 0.5415], ["N", 0.0095, 0.3427, 0.5454], ["Ga", 0.1666, 0.6641, 0.5028], ["Ga", 0.3369, 0.0046, 0.5033], ["Ga", 0.1648, 0.1657, 0.5028], ["Ga", 0.3337, 0.5015, 0.5026], ["Ga", 0.4993, 0.8337, 0.5042], ["Ga", 0.5016, 0.3337, 0.5026], ["Ga", 0.6645, 0.6658, 0.5041], ["Ga", 0.8322, 0.9993, 0.5049], ["Ga", 0.6694, 0.1679, 0.5046], ["Ga", 0.833, 0.5004, 0.504], ["Ga", 0.9974, 0.8337, 0.5026], ["Ga", 0.0008, 0.3341, 0.505], ["N", 0.0, 0.5, 0.491], ["N", 0.1667, 0.8333, 0.491], ["N", 0.0, 0.0, 0.491], ["N", 0.1667, 0.3333, 0.491], ["N", 0.3333, 0.6667, 0.491], ["N", 0.3333, 0.1667, 0.491], ["N", 0.5, 0.5, 0.491], ["N", 0.6667, 0.8333, 0.491], ["N", 0.5, 0.0, 0.491], ["N", 0.6667, 0.3333, 0.491], ["N", 0.8333, 0.6667, 0.491], ["N", 0.8333, 0.1667, 0.491], ["Ga", 0.0, 0.5, 0.4523], ["Ga", 0.1667, 0.8333, 0.4523], ["Ga", 0.0, 0.0, 0.4523], ["Ga", 0.1667, 0.3333, 0.4523], ["Ga", 0.3333, 0.6667, 0.4523], ["Ga", 0.3333, 0.1667, 0.4523], ["Ga", 0.5, 0.5, 0.4523], ["Ga", 0.6667, 0.8333, 0.4523], ["Ga", 0.5, 0.0, 0.4523], ["Ga", 0.6667, 0.3333, 0.4523], ["Ga", 0.8333, 0.6667, 0.4523], ["Ga", 0.8333, 0.1667, 0.4523], ["N", 0.1667, 0.6667, 0.4396], ["N", 0.3333, 1.0, 0.4396], ["N", 0.1667, 0.1667, 0.4396], ["N", 0.3333, 0.5, 0.4396], ["N", 0.5, 0.8333, 0.4396], ["N", 0.5, 0.3333, 0.4396], ["N", 0.6667, 0.6667, 0.4396], ["N", 0.8333, 1.0, 0.4396], ["N", 0.6667, 0.1667, 0.4396], ["N", 0.8333, 0.5, 0.4396], ["N", 0.0, 0.8333, 0.4396], ["N", 1.0, 0.3333, 0.4396], ["Ga", 0.1667, 0.6667, 0.4009], ["Ga", 0.3333, 1.0, 0.4009], ["Ga", 0.1667, 0.1667, 0.4009], ["Ga", 0.3333, 0.5, 0.4009], ["Ga", 0.5, 0.8333, 0.4009], ["Ga", 0.5, 0.3333, 0.4009], ["Ga", 0.6667, 0.6667, 0.4009], ["Ga", 0.8333, 1.0, 0.4009], ["Ga", 0.6667, 0.1667, 0.4009], ["Ga", 0.8333, 0.5, 0.4009], ["Ga", 0.0, 0.8333, 0.4009], ["Ga", 1.0, 0.3333, 0.4009], ["N", 0.0, 0.5, 0.3882], ["N", 0.1667, 0.8333, 0.3882], ["N", 0.0, 0.0, 0.3882], ["N", 0.1667, 0.3333, 0.3882], ["N", 0.3333, 0.6667, 0.3882], ["N", 0.3333, 0.1667, 0.3882], ["N", 0.5, 0.5, 0.3882], ["N", 0.6667, 0.8333, 0.3882], ["N", 0.5, 0.0, 0.3882], ["N", 0.6667, 0.3333, 0.3882], ["N", 0.8333, 0.6667, 0.3882], ["N", 0.8333, 0.1667, 0.3882], ["Ga", 0.0, 0.5, 0.3495], ["Ga", 0.1667, 0.8333, 0.3495], ["Ga", 0.0, 0.0, 0.3495], ["Ga", 0.1667, 0.3333, 0.3495], ["Ga", 0.3333, 0.6667, 0.3495], ["Ga", 0.3333, 0.1667, 0.3495], ["Ga", 0.5, 0.5, 0.3495], ["Ga", 0.6667, 0.8333, 0.3495], ["Ga", 0.5, 0.0, 0.3495], ["Ga", 0.6667, 0.3333, 0.3495], ["Ga", 0.8333, 0.6667, 0.3495], ["Ga", 0.8333, 0.1667, 0.3495], ["N", 0.1667, 0.6667, 0.3368], ["N", 0.3333, 1.0, 0.3368], ["N", 0.1667, 0.1667, 0.3368], ["N", 0.3333, 0.5, 0.3368], ["N", 0.5, 0.8333, 0.3368], ["N", 0.5, 0.3333, 0.3368], ["N", 0.6667, 0.6667, 0.3368], ["N", 0.8333, 1.0, 0.3368], ["N", 0.6667, 0.1667, 0.3368], ["N", 0.8333, 0.5, 0.3368], ["N", 0.0, 0.8333, 0.3368], ["N", 1.0, 0.3333, 0.3368], ["H", 0.3333, 1.0, 0.3167], ["H", 0.1667, 0.1667, 0.3167], ["H", 0.3333, 0.5, 0.3167], ["H", 0.5, 0.8333, 0.3167], ["H", 0.6667, 0.6667, 0.3167], ["H", 0.6667, 0.1667, 0.3167], ["H", 0.8333, 0.5, 0.3167], ["H", 0.0, 0.8333, 0.3167], ["H", 1.0, 0.3333, 0.3167], ["Ga", 0.0059, 0.498, 0.0064], ["Ga", 0.1772, 0.8504, 0.9984], ["Ga", 0.9992, 0.0008, 0.9964], ["Ga", 0.1761, 0.3283, 0.9992], ["Ga", 0.3594, 0.669, 0.9989], ["Ga", 0.3681, 0.1841, 0.0021], ["Ga", 0.5037, 0.517, 0.0007], ["Ga", 0.652, 0.8171, 0.9996], ["Ga", 0.5056, 0.9928, 0.998], ["Ga", 0.6462, 0.325, 0.9983], ["Ga", 0.8405, 0.661, 0.9999], ["Ga", 0.8306, 0.1781, 0.9979], ["N", 0.1771, 0.6724, 0.0078], ["N", 0.3451, 0.0047, 0.013], ["N", 0.1756, 0.1604, 0.0107], ["N", 0.328, 0.4951, 0.0141], ["N", 0.5027, 0.8328, 0.0154], ["N", 0.5094, 0.3563, 0.0164], ["N", 0.6821, 0.6708, 0.0137], ["N", 0.8293, 0.0011, 0.0085], ["N", 0.6634, 0.1682, 0.0121], ["N", 0.832, 0.4894, 0.0121], ["N", 0.0034, 0.8354, 0.0111], ["N", 0.0079, 0.3303, 0.0126], ["Ga", 0.1708, 0.6699, 0.0512], ["Ga", 0.3358, 0.0007, 0.0513], ["Ga", 0.1679, 0.1652, 0.0504], ["Ga", 0.3327, 0.4989, 0.0519], ["Ga", 0.5007, 0.8341, 0.0525], ["Ga", 0.5013, 0.3363, 0.0532], ["Ga", 0.6681, 0.6669, 0.0517], ["Ga", 0.8322, 0.9995, 0.0496], ["Ga", 0.6656, 0.1665, 0.0507], ["Ga", 0.8301, 0.4979, 0.0516], ["Ga", 0.0001, 0.8342, 0.0504], ["Ga", 0.001, 0.3303, 0.0518], ["N", 0.0, 0.5, 0.064], ["N", 0.1667, 0.8333, 0.064], ["N", 0.0, 0.0, 0.064], ["N", 0.1667, 0.3333, 0.064], ["N", 0.3333, 0.6667, 0.064], ["N", 0.3333, 0.1667, 0.064], ["N", 0.5, 0.5, 0.064], ["N", 0.6667, 0.8333, 0.064], ["N", 0.5, 0.0, 0.064], ["N", 0.6667, 0.3333, 0.064], ["N", 0.8333, 0.6667, 0.064], ["N", 0.8333, 0.1667, 0.064], ["Ga", 0.0, 0.5, 0.1027], ["Ga", 0.1667, 0.8333, 0.1027], ["Ga", 0.0, 0.0, 0.1027], ["Ga", 0.1667, 0.3333, 0.1027], ["Ga", 0.3333, 0.6667, 0.1027], ["Ga", 0.3333, 0.1667, 0.1027], ["Ga", 0.5, 0.5, 0.1027], ["Ga", 0.6667, 0.8333, 0.1027], ["Ga", 0.5, 0.0, 0.1027], ["Ga", 0.6667, 0.3333, 0.1027], ["Ga", 0.8333, 0.6667, 0.1027], ["Ga", 0.8333, 0.1667, 0.1027], ["N", 0.1667, 0.6667, 0.1154], ["N", 0.3333, 1.0, 0.1154], ["N", 0.1667, 0.1667, 0.1154], ["N", 0.3333, 0.5, 0.1154], ["N", 0.5, 0.8333, 0.1154], ["N", 0.5, 0.3333, 0.1154], ["N", 0.6667, 0.6667, 0.1154], ["N", 0.8333, 1.0, 0.1154], ["N", 0.6667, 0.1667, 0.1154], ["N", 0.8333, 0.5, 0.1154], ["N", 0.0, 0.8333, 0.1154], ["N", 1.0, 0.3333, 0.1154], ["Ga", 0.1667, 0.6667, 0.1541], ["Ga", 0.3333, 1.0, 0.1541], ["Ga", 0.1667, 0.1667, 0.1541], ["Ga", 0.3333, 0.5, 0.1541], ["Ga", 0.5, 0.8333, 0.1541], ["Ga", 0.5, 0.3333, 0.1541], ["Ga", 0.6667, 0.6667, 0.1541], ["Ga", 0.8333, 1.0, 0.1541], ["Ga", 0.6667, 0.1667, 0.1541], ["Ga", 0.8333, 0.5, 0.1541], ["Ga", 0.0, 0.8333, 0.1541], ["Ga", 1.0, 0.3333, 0.1541], ["N", 0.0, 0.5, 0.1668], ["N", 0.1667, 0.8333, 0.1668], ["N", 0.0, 0.0, 0.1668], ["N", 0.1667, 0.3333, 0.1668], ["N", 0.3333, 0.6667, 0.1668], ["N", 0.3333, 0.1667, 0.1668], ["N", 0.5, 0.5, 0.1668], ["N", 0.6667, 0.8333, 0.1668], ["N", 0.5, 0.0, 0.1668], ["N", 0.6667, 0.3333, 0.1668], ["N", 0.8333, 0.6667, 0.1668], ["N", 0.8333, 0.1667, 0.1668], ["Ga", 0.0, 0.5, 0.2055], ["Ga", 0.1667, 0.8333, 0.2055], ["Ga", 0.0, 0.0, 0.2055], ["Ga", 0.1667, 0.3333, 0.2055], ["Ga", 0.3333, 0.6667, 0.2055], ["Ga", 0.3333, 0.1667, 0.2055], ["Ga", 0.5, 0.5, 0.2055], ["Ga", 0.6667, 0.8333, 0.2055], ["Ga", 0.5, 0.0, 0.2055], ["Ga", 0.6667, 0.3333, 0.2055], ["Ga", 0.8333, 0.6667, 0.2055], ["Ga", 0.8333, 0.1667, 0.2055], ["N", 0.1667, 0.6667, 0.2182], ["N", 0.3333, 1.0, 0.2182], ["N", 0.1667, 0.1667, 0.2182], ["N", 0.3333, 0.5, 0.2182], ["N", 0.5, 0.8333, 0.2182], ["N", 0.5, 0.3333, 0.2182], ["N", 0.6667, 0.6667, 0.2182], ["N", 0.8333, 1.0, 0.2182], ["N", 0.6667, 0.1667, 0.2182], ["N", 0.8333, 0.5, 0.2182], ["N", 0.0, 0.8333, 0.2182], ["N", 1.0, 0.3333, 0.2182], ["H", 0.3333, 1.0, 0.2383], ["H", 0.1667, 0.1667, 0.2383], ["H", 0.3333, 0.5, 0.2383], ["H", 0.5, 0.8333, 0.2383], ["H", 0.6667, 0.6667, 0.2383], ["H", 0.6667, 0.1667, 0.2383], ["H", 0.8333, 0.5, 0.2383], ["H", 0.0, 0.8333, 0.2383], ["H", 1.0, 0.3333, 0.2383], ["O", 0.2138, 0.4248, 0.6373], ["Ca", 0.6996, 0.8773, 0.7527], ["N", 0.4152, 0.7292, 0.9097], ["Ca", 0.9871, 0.6764, 0.6701], ["N", 0.5046, 0.6533, 0.9728], ["O", 0.505, 0.7353, 0.6442], ["N", 0.9565, 0.9704, 0.7611], ["O", 0.6029, 0.7957, 0.592], ["O", 0.1984, 0.3159, 0.9626], ["Y", 0.3355, 0.014, 0.6637], ["Ca", 0.057, 0.8328, 0.6103], ["O", 0.6121, 0.4901, 0.8657], ["N", 0.7435, 0.4078, 0.9128], ["N", 0.227, 0.7838, 0.6374], ["O", 0.6005, 0.8398, 0.8562], ["O", 0.5108, 0.0283, 0.5926], ["Ca", 0.524, 0.1325, 0.7221], ["O", 0.9928, 0.5611, 0.5916], ["O", 0.8914, 0.7755, 0.6431], ["O", 0.7861, 0.9528, 0.6588], ["Y", 0.7794, 0.4827, 0.7302], ["Ca", 0.9884, 0.376, 0.6982], ["Ca", 0.9796, 0.814, 0.9406], ["O", 0.9764, 0.5332, 0.864], ["Ca", 0.9372, 0.4819, 0.9399], ["O", 0.2816, 0.2565, 0.7553], ["Ca", 0.6259, 0.8403, 0.9373], ["Ca", 0.9041, 0.8159, 0.7223], ["Ca", 0.6331, 0.1656, 0.9417], ["Ca", 0.6474, 0.505, 0.9423], ["Y", 0.2973, 0.3413, 0.6716], ["N", 0.1097, 0.2256, 0.6978], ["Ca", 0.2145, 0.9314, 0.8843], ["Y", 0.1702, 0.0679, 0.7816], ["Ca", 0.4479, 0.253, 0.6142], ["O", 0.6309, 0.1618, 0.8596], ["Ca", 0.6674, 0.9872, 0.6926], ["O", 0.3524, 0.533, 0.8538], ["O", 0.3053, 0.8356, 0.8577], ["O", 0.474, 0.7248, 0.7615], ["O", 0.9983, 0.8257, 0.8654], ["O", 0.4266, 0.928, 0.6916], ["Ca", 0.434, 0.5517, 0.6147], ["Ca", 0.0662, 0.23, 0.7443], ["Y", 0.0748, 0.0597, 0.8462], ["O", 0.4212, 0.2216, 0.6903], ["O", 0.1217, 0.6059, 0.693], ["Y", 0.6533, 0.3593, 0.6693], ["Ca", 0.9829, 0.2038, 0.94], ["N", 0.3316, 0.3361, 0.5817], ["O", 0.4359, 0.5527, 0.6881], ["O", 0.9664, 0.3675, 0.7453], ["N", 0.9722, 0.6578, 0.7486], ["O", 0.8495, 0.6271, 0.9639], ["Ca", 0.5024, 0.3653, 0.7732], ["Ca", 0.0093, 0.0169, 0.6686], ["O", 0.8986, 0.6004, 0.8087], ["Ca", 0.2571, 0.1437, 0.9527], ["O", 0.8492, 0.2594, 0.9643], ["O", 0.881, 0.1697, 0.5949], ["O", 0.2272, 0.1396, 0.6428], ["Ca", 0.7459, 0.3911, 0.827], ["Ca", 0.4049, 0.7386, 0.8255], ["Y", 0.6606, 0.6989, 0.669], ["O", 0.0361, 0.0087, 0.5922], ["Y", 0.3314, 0.8582, 0.9377], ["Ca", 0.7638, 0.2108, 0.7658], ["O", 0.4173, 0.0368, 0.9103], ["Ca", 0.8619, 0.7236, 0.7791], ["N", 0.4961, 0.2567, 0.968], ["Ca", 0.4378, 0.9007, 0.7669], ["Ca", 0.1194, 0.2191, 0.6111], ["O", 0.3059, 0.9927, 0.7484], ["Ca", 0.1776, 0.7827, 0.7234], ["Ca", 0.3012, 0.5154, 0.9393], ["O", 0.1024, 0.9033, 0.6949], ["Y", 0.1095, 0.5503, 0.6243], ["Ca", 0.237, 0.1165, 0.7194], ["O", 0.3, 0.6389, 0.5923], ["N", 0.1847, 0.2235, 0.8163], ["Y", 0.0073, 0.5182, 0.78], ["O", 0.7213, 0.0627, 0.9116], ["O", 0.2949, 0.1584, 0.8662], ["O", 0.6533, 0.3411, 0.5916], ["O", 0.5262, 0.9672, 0.8071], ["Ca", 0.4983, 0.5963, 0.7306], ["O", 0.5387, 0.1618, 0.6443], ["O", 0.7619, 0.5785, 0.6918], ["Ca", 0.865, 0.2757, 0.8849], ["O", 0.6687, 0.581, 0.7534], ["Y", 0.3788, 0.3487, 0.8396], ["O", 0.5633, 0.4661, 0.6396], ["O", 0.7421, 0.2935, 0.7004], ["O", 0.0028, 0.0138, 0.9587], ["O", 0.1753, 0.6174, 0.8099], ["Ca", 0.4153, 0.0615, 0.8281], ["Ca", 0.8057, 0.8929, 0.6137], ["N", 0.517, 0.9441, 0.963], ["O", 0.6933, 0.804, 0.7097], ["Y", 0.8272, 0.5995, 0.8846], ["Y", 0.4355, 0.8344, 0.6144], ["O", 0.5108, 0.2979, 0.8154], ["N", 0.8714, 0.3073, 0.8053], ["O", 0.7153, 0.6905, 0.9121], ["O", 0.1913, 0.9043, 0.9627], ["O", 0.1072, 0.7314, 0.9143], ["Y", 0.1798, 0.6039, 0.8883], ["Ca", 0.3371, 0.6942, 0.6758], ["Y", 0.0812, 0.7268, 0.8334], ["Ca", 0.782, 0.5409, 0.6146], ["Ca", 0.7138, 0.2007, 0.6138], ["Ca", 0.5415, 0.2672, 0.8861], ["O", 0.8771, 0.4562, 0.6456], ["O", 0.6367, 0.0249, 0.7398], ["Y", 0.5437, 0.6548, 0.8785], ["Y", 0.5411, 0.9563, 0.8835], ["Ca", 0.0763, 0.3584, 0.8274], ["O", 0.8381, 0.721, 0.5894], ["Ca", 0.7424, 0.08, 0.8291], ["N", 0.0828, 0.423, 0.9156], ["O", 0.6339, 0.3004, 0.7535], ["O", 0.9481, 0.1636, 0.8548], ["O", 0.1646, 0.943, 0.8168]]}, "structure_after_r2scan": {"lattice_angstrom": [[9.567, 5.524, 0.0], [-9.567, 5.524, 0.0], [0.0, 0.0, 50.554]], "sites_fractional": [["Ga", 0.9954, 0.508, 0.5573], ["Ga", 0.1673, 0.8376, 0.5471], ["Ga", 0.9957, 0.9957, 0.5564], ["Ga", 0.1823, 0.3375, 0.5543], ["Ga", 0.3268, 0.6649, 0.556], ["Ga", 0.3267, 0.1863, 0.5545], ["Ga", 0.4823, 0.4827, 0.5539], ["Ga", 0.6492, 0.8226, 0.5568], ["Ga", 0.5043, 0.0083, 0.5566], ["Ga", 0.6655, 0.3338, 0.5556], ["Ga", 0.8254, 0.6676, 0.5552], ["Ga", 0.8435, 0.167, 0.5587], ["N", 0.1641, 0.6683, 0.5419], ["N", 0.3337, 0.012, 0.5443], ["N", 0.154, 0.1611, 0.5405], ["N", 0.3328, 0.5078, 0.5405], ["N", 0.4899, 0.8354, 0.5428], ["N", 0.5017, 0.3307, 0.5404], ["N", 0.6528, 0.6581, 0.5428], ["N", 0.8257, 0.9917, 0.5443], ["N", 0.6755, 0.1702, 0.5437], ["N", 0.8295, 0.5019, 0.5425], ["N", 0.9973, 0.8327, 0.5416], ["N", 0.0079, 0.3412, 0.5452], ["Ga", 0.1664, 0.664, 0.5031], ["Ga", 0.3367, 0.0045, 0.5036], ["Ga", 0.1645, 0.1655, 0.5029], ["Ga", 0.3336, 0.5013, 0.5028], ["Ga", 0.4988, 0.8334, 0.5044], ["Ga", 0.5015, 0.3337, 0.5028], ["Ga", 0.6642, 0.6656, 0.5042], ["Ga", 0.8318, 0.9991, 0.5051], ["Ga", 0.6692, 0.1678, 0.5048], ["Ga", 0.8327, 0.5001, 0.5042], ["Ga", 0.9973, 0.8335, 0.5029], ["Ga", 0.0009, 0.3341, 0.5053], ["N", 0.0, 0.5, 0.491], ["N", 0.1667, 0.8333, 0.491], ["N", 0.0, 0.0, 0.491], ["N", 0.1667, 0.3333, 0.491], ["N", 0.3333, 0.6667, 0.491], ["N", 0.3333, 0.1667, 0.491], ["N", 0.5, 0.5, 0.491], ["N", 0.6667, 0.8333, 0.491], ["N", 0.5, 0.0, 0.491], ["N", 0.6667, 0.3333, 0.491], ["N", 0.8333, 0.6667, 0.491], ["N", 0.8333, 0.1667, 0.491], ["Ga", 0.0, 0.5, 0.4523], ["Ga", 0.1667, 0.8333, 0.4523], ["Ga", 0.0, 0.0, 0.4523], ["Ga", 0.1667, 0.3333, 0.4523], ["Ga", 0.3333, 0.6667, 0.4523], ["Ga", 0.3333, 0.1667, 0.4523], ["Ga", 0.5, 0.5, 0.4523], ["Ga", 0.6667, 0.8333, 0.4523], ["Ga", 0.5, 0.0, 0.4523], ["Ga", 0.6667, 0.3333, 0.4523], ["Ga", 0.8333, 0.6667, 0.4523], ["Ga", 0.8333, 0.1667, 0.4523], ["N", 0.1667, 0.6667, 0.4396], ["N", 0.3333, 1.0, 0.4396], ["N", 0.1667, 0.1667, 0.4396], ["N", 0.3333, 0.5, 0.4396], ["N", 0.5, 0.8333, 0.4396], ["N", 0.5, 0.3333, 0.4396], ["N", 0.6667, 0.6667, 0.4396], ["N", 0.8333, 1.0, 0.4396], ["N", 0.6667, 0.1667, 0.4396], ["N", 0.8333, 0.5, 0.4396], ["N", 0.0, 0.8333, 0.4396], ["N", 1.0, 0.3333, 0.4396], ["Ga", 0.1667, 0.6667, 0.4009], ["Ga", 0.3333, 1.0, 0.4009], ["Ga", 0.1667, 0.1667, 0.4009], ["Ga", 0.3333, 0.5, 0.4009], ["Ga", 0.5, 0.8333, 0.4009], ["Ga", 0.5, 0.3333, 0.4009], ["Ga", 0.6667, 0.6667, 0.4009], ["Ga", 0.8333, 1.0, 0.4009], ["Ga", 0.6667, 0.1667, 0.4009], ["Ga", 0.8333, 0.5, 0.4009], ["Ga", 0.0, 0.8333, 0.4009], ["Ga", 1.0, 0.3333, 0.4009], ["N", 0.0, 0.5, 0.3882], ["N", 0.1667, 0.8333, 0.3882], ["N", 0.0, 0.0, 0.3882], ["N", 0.1667, 0.3333, 0.3882], ["N", 0.3333, 0.6667, 0.3882], ["N", 0.3333, 0.1667, 0.3882], ["N", 0.5, 0.5, 0.3882], ["N", 0.6667, 0.8333, 0.3882], ["N", 0.5, 0.0, 0.3882], ["N", 0.6667, 0.3333, 0.3882], ["N", 0.8333, 0.6667, 0.3882], ["N", 0.8333, 0.1667, 0.3882], ["Ga", 0.0, 0.5, 0.3495], ["Ga", 0.1667, 0.8333, 0.3495], ["Ga", 0.0, 0.0, 0.3495], ["Ga", 0.1667, 0.3333, 0.3495], ["Ga", 0.3333, 0.6667, 0.3495], ["Ga", 0.3333, 0.1667, 0.3495], ["Ga", 0.5, 0.5, 0.3495], ["Ga", 0.6667, 0.8333, 0.3495], ["Ga", 0.5, 0.0, 0.3495], ["Ga", 0.6667, 0.3333, 0.3495], ["Ga", 0.8333, 0.6667, 0.3495], ["Ga", 0.8333, 0.1667, 0.3495], ["N", 0.1667, 0.6667, 0.3368], ["N", 0.3333, 1.0, 0.3368], ["N", 0.1667, 0.1667, 0.3368], ["N", 0.3333, 0.5, 0.3368], ["N", 0.5, 0.8333, 0.3368], ["N", 0.5, 0.3333, 0.3368], ["N", 0.6667, 0.6667, 0.3368], ["N", 0.8333, 1.0, 0.3368], ["N", 0.6667, 0.1667, 0.3368], ["N", 0.8333, 0.5, 0.3368], ["N", 0.0, 0.8333, 0.3368], ["N", 1.0, 0.3333, 0.3368], ["H", 0.3333, 1.0, 0.3167], ["H", 0.1667, 0.1667, 0.3167], ["H", 0.3333, 0.5, 0.3167], ["H", 0.5, 0.8333, 0.3167], ["H", 0.6667, 0.6667, 0.3167], ["H", 0.6667, 0.1667, 0.3167], ["H", 0.8333, 0.5, 0.3167], ["H", 0.0, 0.8333, 0.3167], ["H", 1.0, 0.3333, 0.3167], ["Ga", 0.0033, 0.4955, 0.006], ["Ga", 0.1749, 0.8477, 0.9984], ["Ga", 0.9979, 0.998, 0.9964], ["Ga", 0.1749, 0.3255, 0.9989], ["Ga", 0.3585, 0.6672, 0.9985], ["Ga", 0.3664, 0.1829, 0.0016], ["Ga", 0.502, 0.5165, 0.0005], ["Ga", 0.6511, 0.8163, 0.9994], ["Ga", 0.5016, 0.9884, 0.9975], ["Ga", 0.6441, 0.3221, 0.9982], ["Ga", 0.8373, 0.6582, 0.9997], ["Ga", 0.8284, 0.1759, 0.9979], ["N", 0.1752, 0.67, 0.0081], ["N", 0.3429, 0.0032, 0.0129], ["N", 0.1741, 0.1581, 0.0108], ["N", 0.3262, 0.493, 0.0141], ["N", 0.5016, 0.8305, 0.0154], ["N", 0.5081, 0.3552, 0.0161], ["N", 0.6801, 0.6697, 0.0137], ["N", 0.8287, 0.0002, 0.0086], ["N", 0.6609, 0.1652, 0.012], ["N", 0.8303, 0.4876, 0.0122], ["N", 0.001, 0.8324, 0.0112], ["N", 0.0066, 0.3287, 0.0124], ["Ga", 0.1708, 0.6696, 0.0508], ["Ga", 0.3356, 0.0006, 0.051], ["Ga", 0.1678, 0.1648, 0.0502], ["Ga", 0.3323, 0.4987, 0.0518], ["Ga", 0.5006, 0.8339, 0.0524], ["Ga", 0.5012, 0.3364, 0.053], ["Ga", 0.6681, 0.667, 0.0516], ["Ga", 0.832, 0.9993, 0.0495], ["Ga", 0.6651, 0.1661, 0.0505], ["Ga", 0.8298, 0.4977, 0.0514], ["Ga", 0.9997, 0.8339, 0.0503], ["Ga", 0.0011, 0.3303, 0.0516], ["N", 0.0, 0.5, 0.064], ["N", 0.1667, 0.8333, 0.064], ["N", 0.0, 0.0, 0.064], ["N", 0.1667, 0.3333, 0.064], ["N", 0.3333, 0.6667, 0.064], ["N", 0.3333, 0.1667, 0.064], ["N", 0.5, 0.5, 0.064], ["N", 0.6667, 0.8333, 0.064], ["N", 0.5, 0.0, 0.064], ["N", 0.6667, 0.3333, 0.064], ["N", 0.8333, 0.6667, 0.064], ["N", 0.8333, 0.1667, 0.064], ["Ga", 0.0, 0.5, 0.1027], ["Ga", 0.1667, 0.8333, 0.1027], ["Ga", 0.0, 0.0, 0.1027], ["Ga", 0.1667, 0.3333, 0.1027], ["Ga", 0.3333, 0.6667, 0.1027], ["Ga", 0.3333, 0.1667, 0.1027], ["Ga", 0.5, 0.5, 0.1027], ["Ga", 0.6667, 0.8333, 0.1027], ["Ga", 0.5, 0.0, 0.1027], ["Ga", 0.6667, 0.3333, 0.1027], ["Ga", 0.8333, 0.6667, 0.1027], ["Ga", 0.8333, 0.1667, 0.1027], ["N", 0.1667, 0.6667, 0.1154], ["N", 0.3333, 1.0, 0.1154], ["N", 0.1667, 0.1667, 0.1154], ["N", 0.3333, 0.5, 0.1154], ["N", 0.5, 0.8333, 0.1154], ["N", 0.5, 0.3333, 0.1154], ["N", 0.6667, 0.6667, 0.1154], ["N", 0.8333, 1.0, 0.1154], ["N", 0.6667, 0.1667, 0.1154], ["N", 0.8333, 0.5, 0.1154], ["N", 0.0, 0.8333, 0.1154], ["N", 1.0, 0.3333, 0.1154], ["Ga", 0.1667, 0.6667, 0.1541], ["Ga", 0.3333, 1.0, 0.1541], ["Ga", 0.1667, 0.1667, 0.1541], ["Ga", 0.3333, 0.5, 0.1541], ["Ga", 0.5, 0.8333, 0.1541], ["Ga", 0.5, 0.3333, 0.1541], ["Ga", 0.6667, 0.6667, 0.1541], ["Ga", 0.8333, 1.0, 0.1541], ["Ga", 0.6667, 0.1667, 0.1541], ["Ga", 0.8333, 0.5, 0.1541], ["Ga", 0.0, 0.8333, 0.1541], ["Ga", 1.0, 0.3333, 0.1541], ["N", 0.0, 0.5, 0.1668], ["N", 0.1667, 0.8333, 0.1668], ["N", 0.0, 0.0, 0.1668], ["N", 0.1667, 0.3333, 0.1668], ["N", 0.3333, 0.6667, 0.1668], ["N", 0.3333, 0.1667, 0.1668], ["N", 0.5, 0.5, 0.1668], ["N", 0.6667, 0.8333, 0.1668], ["N", 0.5, 0.0, 0.1668], ["N", 0.6667, 0.3333, 0.1668], ["N", 0.8333, 0.6667, 0.1668], ["N", 0.8333, 0.1667, 0.1668], ["Ga", 0.0, 0.5, 0.2055], ["Ga", 0.1667, 0.8333, 0.2055], ["Ga", 0.0, 0.0, 0.2055], ["Ga", 0.1667, 0.3333, 0.2055], ["Ga", 0.3333, 0.6667, 0.2055], ["Ga", 0.3333, 0.1667, 0.2055], ["Ga", 0.5, 0.5, 0.2055], ["Ga", 0.6667, 0.8333, 0.2055], ["Ga", 0.5, 0.0, 0.2055], ["Ga", 0.6667, 0.3333, 0.2055], ["Ga", 0.8333, 0.6667, 0.2055], ["Ga", 0.8333, 0.1667, 0.2055], ["N", 0.1667, 0.6667, 0.2182], ["N", 0.3333, 1.0, 0.2182], ["N", 0.1667, 0.1667, 0.2182], ["N", 0.3333, 0.5, 0.2182], ["N", 0.5, 0.8333, 0.2182], ["N", 0.5, 0.3333, 0.2182], ["N", 0.6667, 0.6667, 0.2182], ["N", 0.8333, 1.0, 0.2182], ["N", 0.6667, 0.1667, 0.2182], ["N", 0.8333, 0.5, 0.2182], ["N", 0.0, 0.8333, 0.2182], ["N", 1.0, 0.3333, 0.2182], ["H", 0.3333, 1.0, 0.2383], ["H", 0.1667, 0.1667, 0.2383], ["H", 0.3333, 0.5, 0.2383], ["H", 0.5, 0.8333, 0.2383], ["H", 0.6667, 0.6667, 0.2383], ["H", 0.6667, 0.1667, 0.2383], ["H", 0.8333, 0.5, 0.2383], ["H", 0.0, 0.8333, 0.2383], ["H", 1.0, 0.3333, 0.2383], ["O", 0.2029, 0.4146, 0.6371], ["Ca", 0.6807, 0.8582, 0.7526], ["N", 0.4047, 0.7173, 0.9096], ["Ca", 0.9699, 0.6604, 0.6708], ["N", 0.5005, 0.6476, 0.9725], ["O", 0.4926, 0.7223, 0.6439], ["N", 0.9418, 0.9524, 0.7603], ["O", 0.5969, 0.7914, 0.5917], ["O", 0.1959, 0.3085, 0.9625], ["Y", 0.3215, 0.0001, 0.6638], ["Ca", 0.0473, 0.8247, 0.6113], ["O", 0.5891, 0.4729, 0.8661], ["N", 0.7281, 0.3928, 0.9127], ["N", 0.2171, 0.7757, 0.6371], ["O", 0.5793, 0.8223, 0.856], ["O", 0.5076, 0.0216, 0.5926], ["Ca", 0.5069, 0.1149, 0.7221], ["O", 0.9872, 0.5566, 0.5917], ["O", 0.8773, 0.7597, 0.6432], ["O", 0.7736, 0.9415, 0.6585], ["Y", 0.7554, 0.4672, 0.7305], ["Ca", 0.9729, 0.3626, 0.6994], ["Ca", 0.972, 0.8043, 0.94], ["O", 0.9601, 0.5171, 0.8647], ["Ca", 0.9326, 0.4768, 0.9379], ["O", 0.2632, 0.2378, 0.7556], ["Ca", 0.6171, 0.8299, 0.9363], ["Ca", 0.8875, 0.7989, 0.7226], ["Ca", 0.6255, 0.1566, 0.9413], ["Ca", 0.6371, 0.494, 0.9423], ["Y", 0.2824, 0.3266, 0.672], ["N", 0.0956, 0.2114, 0.6977], ["Ca", 0.1947, 0.912, 0.8847], ["Y", 0.1508, 0.0493, 0.7818], ["Ca", 0.4381, 0.243, 0.6147], ["O", 0.6096, 0.1447, 0.8597], ["Ca", 0.6562, 0.9755, 0.6927], ["O", 0.326, 0.5181, 0.856], ["O", 0.2845, 0.8146, 0.8586], ["O", 0.4519, 0.7096, 0.7601], ["O", 0.9787, 0.8066, 0.8667], ["O", 0.4154, 0.9156, 0.691], ["Ca", 0.4192, 0.5375, 0.6156], ["Ca", 0.0508, 0.2135, 0.7444], ["Y", 0.0522, 0.0401, 0.8461], ["O", 0.4059, 0.2069, 0.6904], ["O", 0.1081, 0.5917, 0.6924], ["Y", 0.6363, 0.3434, 0.6698], ["Ca", 0.9783, 0.1975, 0.9401], ["N", 0.3271, 0.3312, 0.5816], ["O", 0.4214, 0.5389, 0.6879], ["O", 0.9535, 0.3508, 0.7458], ["N", 0.9503, 0.6373, 0.7484], ["O", 0.8406, 0.6212, 0.9638], ["Ca", 0.4815, 0.3476, 0.7738], ["Ca", 0.9951, 0.0034, 0.6693], ["O", 0.8763, 0.5831, 0.8092], ["Ca", 0.2528, 0.1318, 0.9519], ["O", 0.8441, 0.2533, 0.9642], ["O", 0.8784, 0.1719, 0.5947], ["O", 0.2131, 0.126, 0.6428], ["Ca", 0.7226, 0.3727, 0.8268], ["Ca", 0.3806, 0.7224, 0.8265], ["Y", 0.6437, 0.6829, 0.6696], ["O", 0.0277, 0.0011, 0.5922], ["Y", 0.3196, 0.8436, 0.9373], ["Ca", 0.7476, 0.1969, 0.7649], ["O", 0.4001, 0.0232, 0.9105], ["Ca", 0.845, 0.7073, 0.7792], ["N", 0.491, 0.2509, 0.9681], ["Ca", 0.4205, 0.8867, 0.7672], ["Ca", 0.1079, 0.209, 0.6118], ["O", 0.2874, 0.9742, 0.7484], ["Ca", 0.1591, 0.765, 0.7238], ["Ca", 0.295, 0.5064, 0.9389], ["O", 0.087, 0.8866, 0.6948], ["Y", 0.0995, 0.5414, 0.6246], ["Ca", 0.2204, 0.1, 0.7196], ["O", 0.294, 0.632, 0.5924], ["N", 0.1651, 0.2055, 0.8171], ["Y", 0.9866, 0.5, 0.7803], ["O", 0.7042, 0.0484, 0.9111], ["O", 0.2741, 0.1382, 0.8662], ["O", 0.6456, 0.3349, 0.5916], ["O", 0.4988, 0.9474, 0.8082], ["Ca", 0.4768, 0.5779, 0.7307], ["O", 0.526, 0.1491, 0.6442], ["O", 0.7447, 0.5626, 0.6915], ["Ca", 0.8478, 0.2578, 0.8843], ["O", 0.6486, 0.5673, 0.7537], ["Y", 0.3547, 0.3305, 0.8405], ["O", 0.5495, 0.452, 0.6397], ["O", 0.7256, 0.2788, 0.7008], ["O", 0.9988, 0.0062, 0.9587], ["O", 0.1536, 0.6002, 0.8105], ["Ca", 0.3904, 0.0449, 0.8287], ["Ca", 0.7941, 0.8788, 0.6147], ["N", 0.5078, 0.9347, 0.9627], ["O", 0.6779, 0.7897, 0.7094], ["Y", 0.806, 0.5825, 0.8843], ["Y", 0.4286, 0.8273, 0.6149], ["O", 0.4868, 0.2801, 0.8161], ["N", 0.8478, 0.2891, 0.8054], ["O", 0.6964, 0.6734, 0.9116], ["O", 0.1849, 0.8964, 0.9627], ["O", 0.098, 0.7157, 0.9155], ["Y", 0.1727, 0.5865, 0.8868], ["Ca", 0.3251, 0.6831, 0.676], ["Y", 0.0576, 0.7055, 0.834], ["Ca", 0.7707, 0.5336, 0.6155], ["Ca", 0.7106, 0.1991, 0.6149], ["Ca", 0.5221, 0.2497, 0.8861], ["O", 0.8608, 0.4398, 0.645], ["O", 0.6201, 0.0086, 0.7401], ["Y", 0.527, 0.6407, 0.8788], ["Y", 0.5236, 0.9414, 0.8831], ["Ca", 0.0524, 0.3368, 0.8274], ["O", 0.8305, 0.7126, 0.5895], ["Ca", 0.7183, 0.0639, 0.8287], ["N", 0.0763, 0.4103, 0.9155], ["O", 0.6123, 0.2829, 0.7536], ["O", 0.9238, 0.1427, 0.8546], ["O", 0.1387, 0.9214, 0.8172]]}, "definitions": "The barrier for holes is the channel's valence edge less the insulator's, and that for electrons is the insulator's conduction edge less the channel's. By our own rule, the glass's valence edge passes over one filled level for every 20 anions, which in oxides usually puts it 0.2 to 0.7 eV under the highest, and with nitrogen can put it further. Its conduction edge passes over up to as many empty levels that are spread over fewer than ten atoms.", "run_times": ["r²SCAN and HSE06 on the channel's crystal (4 atoms): 11 s on 16 vCPUs (Intel Xeon).", "melt, quench and vibrations of the glass with PET-MAD, 6 runs (108 atoms): 2,046 to 4,787 s each on 4 vCPUs (AMD EPYC).", "r²SCAN relaxation of the glass in the DFT code, 6 runs (108 atoms): 193 to 735 s each on 16 vCPUs (Intel Xeon).", "levels of the glass in the DFT code, once with HSE06 and twice with dielectric-dependent PBE0, 6 runs (108 atoms): 384 to 557 s each on 16 vCPUs (Intel Xeon).", "melt and quench of the insulator on the channel with PET-MAD, 10 runs (291 atoms): 634 to 2,072 s each on 16 vCPUs (AMD EPYC, Intel Xeon).", "r²SCAN relaxation of the stack in the DFT code, 10 runs (381 atoms): 616 to 2,050 s each on 16 vCPUs (AMD EPYC, Intel Xeon)."]}